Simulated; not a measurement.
{"formula": "ScNi2Sn", "space_group": "P6_3/mmc", "property": "Mössbauer parameters", "of": {"nucleus": "119Sn"}, "method": {"name": "r²SCAN", "program": "dft", "known_error": "In our tests its isomer shifts missed 27 measured ones by 0.12 mm/s on average, and its splittings were typically a quarter off, and too large for tin(II)."}, "notes": ["The parameters are for atoms at rest. Velocities are for the γ ray of 23.87 keV. The splitting has the sign of eQVzz, for the excited level's tabulated quadrupole moment Q of −132 mb (Stone, IAEA, INDC(NDS)-0833, 2021).", "The isomer shift is against CaSnO₃ or SnO₂, from the density at the nucleus by a straight line that is fitted to the measured shifts of 27 sites. How well it ranks similar crystals hasn't been tested.", "Spin–orbit coupling is left out, which can move the gradients at and beside Sn. In our tests it moved some heavy elements' by next to nothing, and Bi's in Bi₂Se₃ by over half."], "caution": "The crystal's structure or ground state is in some doubt; see the notes after the results.", "structure": {"cell": {"a": 4.335, "c": 7.584}, "sites": [["Sc", "2a", 0, 0, 0], ["Ni", "4f", "1/3", "2/3", 0.5917], ["Sn", "2c", "1/3", "2/3", 0.25]], "relaxed_in": "r²SCAN", "starting_structure": "a calculated one from the Open Quantum Materials Database"}, "values": {"sites": {"Sn": {"isomer_shift_mm_per_s": 1.34, "quadrupole_splitting_mm_per_s": 0.96, "Vzz_1e21_V_per_m2": -11.6, "asymmetry": 0, "Vzz_axis": "along c (towards a neighbouring Ni)"}}}, "ground_state": {"method": "r²SCAN", "program": "dft", "energy_above_hull_meV_per_atom": 12, "magnetic_order": "none"}, "notes_on_the_results": {"notes": ["By Löwdin's projections, Sn's valence shell holds 1.40 s and 3.37 p electrons, of which the p orbital along the axis of Vzz holds 1.16 electrons, and the two across it 1.10 each on average. These counts move charge from anions to cations, so they compare only between sites with like neighbours, and to about 0.03 electron. In our tests an imbalance of under 0.2 electron followed the gradient poorly. In a few test crystals an s electron was worth about +3.6 mm/s of shift, and a p electron −0.4.", "The remaining notes are on the crystal's structure and ground state.", "Another structure of this formula, a measured one (COD 1522180) in space group Fm-3m, lies 7 meV per atom below the crystal."]}, "run_times": {"this_property": ["r²SCAN single point with electric field gradients (8 atoms, 3,971 k-points): 16 s on 16 vCPUs (AMD EPYC).", "r²SCAN single point with electric field gradients (8 atoms, 2,025 k-points): 28 s on 4 vCPUs (AMD EPYC).", "r²SCAN single point (8 atoms, 1,008 k-points): 21 s on 4 vCPUs (AMD EPYC).", "Together these used 7.5 vCPU-minutes."]}}